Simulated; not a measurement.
{"formula": "ScZr4Ti", "space_group": "C2/c", "property": "relaxed structure and formation energy", "method": {"name": "r²SCAN", "program": "dft", "known_error": "On alloys and other crystals with few anions or none in our tests, it missed measured formation enthalpies by 0.05 eV per atom and volumes by 1.5% on average. Its competing phases and elements may have used any of our builds. Put on one zero, their energies agreed within 0.13 meV per atom in nine of ten, but about one magnetic run in fifty ended in another state."}, "notes": ["A learned potential took the relaxation's first steps, and DFT finished it. No distortion of lower symmetry was looked for, except any that an order of spins or orbitals brings, so the crystal may be unstable against one.", "The hull is built from a list of measured and predicted phases of these elements, in the same method. Most of those were relaxed by a learned potential and then loosely by DFT, which in a few left the potential's cell as it was.", "In our tests the cohesive energies of 22 transition metals missed by 0.4 eV per atom on average, and a compound carries its elements' errors in proportion.", "The states at the Fermi level are averaged over about 0.1 eV.", "A label such as Zr1 counts that element's sites, in the structure's order.", "Our list of phases has no other structure of this formula, so none was compared."], "structure": {"cell": {"a": 7.641, "b": 13.059, "c": 5.833, "beta": 111.53}, "sites": [["Sc", "4e", 0, 0.0967, 0.25], ["Zr", "8f", 0.0922, 0.3082, 0.5476], ["Zr", "8f", 0.2056, 0.1079, 0.8559], ["Ti", "4e", 0, 0.5021, 0.25]], "relaxed_in": "r²SCAN", "before_relaxation": {"source": "a calculated one from the Alexandria database", "space_group": "C2/c", "cell": {"a": 7.688, "b": 13.029, "c": 5.809, "beta": 111.52}, "sites": [["Sc", "4e", 0, 0.0977, 0.25], ["Zr", "8f", 0.0934, 0.3083, 0.548], ["Zr", "8f", 0.206, 0.1077, 0.8563], ["Ti", "4e", 0, 0.5018, 0.25]]}}, "values": {"formation_energy_eV_per_atom": 0.082, "energy_above_hull_meV_per_atom": 97, "cohesive_energy_eV_per_atom": 5.16, "band_gap_eV": 0.0, "states_at_fermi_level_per_eV_per_atom": 1.06, "unenhanced_sommerfeld_coefficient_mJ_per_K2_per_mol_of_atoms": 2.49, "density_g_per_cm3": 5.62, "volume_Å3_per_atom": 22.56, "magnetic_order": "none", "dimensions_of_bonding": 3, "is_polar": false, "nearest_neighbours_Å": {"Zr–Ti": 2.91, "Sc–Zr": 3.05}, "neighbours": {"Sc": "10 Zr at 3.05 to 3.30 Å", "Zr1": "2 Ti at 2.94 and 3.00 Å, 8 Zr at 2.96 to 3.64 Å and 2 Sc at 3.15 and 3.20 Å", "Zr2": "2 Ti at 2.91 and 2.92 Å, 6 Zr at 2.92 to 3.64 Å and 3 Sc (1 at 3.05, 1 at 3.23 and 1 at 3.30 Å)", "Ti": "8 Zr at 2.91 to 3.00 Å and 2 Ti at 2.92 Å"}, "shortest_distances_of_other_pairs_Å": {"Sc–Sc": 3.86}, "lowest_mixture_of_other_formulas": [{"formula": "ScZr8", "space_group": "P6/mmm", "share_of_atoms": 0.75, "formation_energy_eV_per_atom": -0.02, "structure_is_by_analogy": true}, {"formula": "Ti", "share_of_atoms": 0.167}, {"formula": "Sc", "share_of_atoms": 0.083}], "energy_above_that_mixture_meV_per_atom": 97}, "notes_on_the_results": {"notes": ["The formation energy is relative to hcp Sc (ferromagnetic in r²SCAN, unlike the real metal; the moments lower that metal by about 40 meV per Sc atom), ω-Zr (lower in r²SCAN than its usual form) and ω-Ti (lower in r²SCAN than its usual form).", "No lower state came from starting with parallel or opposed spins."]}, "run_times": {"relaxation_and_ground_state": ["The learned potential PET-MAD, first guess at the structure, which DFT may not use (12 atoms): 17 s on 4 vCPUs (Intel Xeon).", "r²SCAN single point, 2 runs (12 atoms): 23 s (150 k-points, light settings) and 32 s (36 k-points, spin-polarised) on 4 vCPUs (Intel Xeon).", "r²SCAN single point, 11 runs (12 atoms): from 17 s to 59 s (both of those: 150 k-points, spin-polarised, light settings) on 16 vCPUs (Intel Xeon), summing to 4.7 min.", "r²SCAN relaxation (12 atoms, 150 k-points, 7 steps): 25 s on 16 vCPUs (Intel Xeon).", "r²SCAN single point with band energies (12 atoms, 162 k-points, bands at 260 k-points): 39 s on 16 vCPUs (Intel Xeon).", "Together these used 97 vCPU-minutes."]}}